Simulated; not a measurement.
{"material": "amorphous Sm₀.₉Al₀.₁O₁.₀₉N₀.₂₇ on GaAs", "family": "amorphous insulators on silicon, germanium and other cubic channels", "design": {"channel": "GaAs", "host": "Sm", "guest": "Al", "share": 0.1, "nitrogen": 0.2}, "what": "one periodic stack of amorphous Sm₀.₉Al₀.₁O₁.₀₉N₀.₂₇ and GaAs(001), with two interfaces", "formula": "Al5Ga48Sm48As40N17O66", "method": "A stack is periodic, with two abrupt interfaces on GaAs(001), and has no native oxide, interlayer, hydrogen or fixed charge. Both of the channel's faces end in Ga. The insulator has just enough extra anions to take the electrons of the faces' cut bonds. The insulator was melted and quenched between the faces by the learned potential PET-MAD, with every mass set to 25 u, under restraints that keep the channel whole, its back bonds free of anions, the anions apart and the film unpolarised. Then r²SCAN relaxed it for up to about eight steps at one k-point, with the channel's inner planes held, and lined up the two sides by the potentials at their atoms. The insulator's edges are medians over 6 cells of the glass alone, which PET-MAD quenched and r²SCAN relaxed. They are from PBE0 with 1/ε∞ of exact exchange, in one snapshot of PET-MAD's zero-point and 300 K vibrations. The channel's edges are HSE06's at r²SCAN's lattice, with the valence edge raised as spin–orbit coupling raises r²SCAN's. The code is our DFT code, but for the channel's lattice and spin–orbit shift and the glass's ε∞, which are VASP's.", "check_against_measurements": {"summary": "This method failed its check, against internal photoemission from one group on 12 channels and photoemission from seven groups on silicon. Between channels, a change in the insulator's conduction edge over the channel's valence edge was 0.68 eV off (root mean square), where 0.5 was allowed and predicting no change gives 0.70. A change of insulator was 0.69 eV off for electrons, against 0.64, and 0.87 for holes, against 0.92. Without silica, both were about twice as far off as predicting no change. Against internal photoemission, the conduction edges of insulators other than silica lay 0.5 eV too low on silicon, on average, and 0.5 eV too high on germanium. Barriers for holes were 0.7 eV too high on average, and Al₂O₃'s and HfO₂'s on silicon 0.9 to 2.3 eV too high. Nine of the alloy channels weren't compared, SiGe among them. The channel's gap, which the barrier for electrons subtracts, is unchecked, as are the density, the permittivity and the bonds.", "properties": {}}, "known_limit": "Where our DFT code holds a lanthanide's 4f shell in the core, it uses pslibrary's PAW files with an added f projector. That projector was set by agreement with VASP, so a repeat in VASP isn't wholly independent.", "caveats": ["The potential feels no long-range field, and it sets where the ions near the interface end up, and so the interface's dipole. Melting eight pairs again in r²SCAN moved their mean barriers by up to 0.7 eV, and the standard errors leave that out.", "A stack has a gap if r²SCAN gives it over 0.3 eV at its one k-point. The others are averaged in, and the mean is unsound if they are the majority.", "The learned potential treated Sm as Y. DFT has Sm with its 4f shell in the core, so the edges leave out any 4f levels.", "By our own rule, a cell is partly crystallised if its cations' strongest Bragg peak is over half a perfect crystal's. Glassy ones have 0.15 to 0.4 of it, and some lie between.", "The hybrid's gaps of these glasses can miss those of real films by about 2 eV either way. Silica's is 9.9 eV against a measured 8.9 (Afanas'ev and Stesmans, 2000)."], "this_stack": {"electron_barrier_ev": 1.694, "hole_barrier_ev": 0.818, "r2scan_gap_at_one_k_point_ev": 0.229}, "mean_of_all_stacks": {"electron_barrier_ev": 1.511, "hole_barrier_ev": 1.001, "percent_with_a_gap": 90.0}, "partly_crystallised": false, "strongest_bragg_peak_of_the_cations": 0.277, "mean_atom_of_the_channel_faces": {"bonds_to_insulator_anions": 1.812, "bonds_to_insulator_cations": 0.0, "bonds_along_the_face": 0.0, "share_with_under_four_bonds": 0.188}, "largest_force_left_ev_angstrom": 0.228, "quench_ps": 14.1, "structure_from_learned_potential": {"lattice_angstrom": [[11.336, 0.0, 0.0], [0.0, 11.336, 0.0], [0.0, 0.0, 32.897]], "sites_fractional": [["Ga", 0.9832, 0.969, 0.4364], ["Ga", 0.2952, 0.2773, 0.4421], ["Ga", 0.0075, 0.5239, 0.4291], ["Ga", 0.2212, 0.731, 0.4308], ["Ga", 0.5312, 0.0161, 0.4342], ["Ga", 0.7016, 0.263, 0.4304], ["Ga", 0.4606, 0.5023, 0.4275], ["Ga", 0.817, 0.8303, 0.4389], ["As", 0.1325, 0.3741, 0.3944], ["As", 0.3831, 0.1303, 0.3917], ["As", 0.1255, 0.8826, 0.3875], ["As", 0.361, 0.6364, 0.3845], ["As", 0.6108, 0.3943, 0.3829], ["As", 0.8734, 0.1409, 0.3962], ["As", 0.6409, 0.8766, 0.3922], ["As", 0.8701, 0.6375, 0.3868], ["Ga", 0.0021, 0.2534, 0.3493], ["Ga", 0.256, 0.0066, 0.3464], ["Ga", 0.003, 0.754, 0.3444], ["Ga", 0.2437, 0.496, 0.3453], ["Ga", 0.4985, 0.2494, 0.3441], ["Ga", 0.7564, 0.0088, 0.3482], ["Ga", 0.5067, 0.7572, 0.3466], ["Ga", 0.755, 0.5057, 0.3434], ["As", 0.125, 0.125, 0.3015], ["As", 0.375, 0.375, 0.3015], ["As", 0.125, 0.625, 0.3015], ["As", 0.375, 0.875, 0.3015], ["As", 0.625, 0.125, 0.3015], ["As", 0.875, 0.375, 0.3015], ["As", 0.625, 0.625, 0.3015], ["As", 0.875, 0.875, 0.3015], ["Ga", 0.0, 0.0, 0.2585], ["Ga", 0.25, 0.25, 0.2585], ["Ga", 0.0, 0.5, 0.2585], ["Ga", 0.25, 0.75, 0.2585], ["Ga", 0.5, 0.0, 0.2585], ["Ga", 0.75, 0.25, 0.2585], ["Ga", 0.5, 0.5, 0.2585], ["Ga", 0.75, 0.75, 0.2585], ["As", 0.125, 0.375, 0.2154], ["As", 0.375, 0.125, 0.2154], ["As", 0.125, 0.875, 0.2154], ["As", 0.375, 0.625, 0.2154], ["As", 0.625, 0.375, 0.2154], ["As", 0.875, 0.125, 0.2154], ["As", 0.625, 0.875, 0.2154], ["As", 0.875, 0.625, 0.2154], ["Ga", 0.0, 0.25, 0.1723], ["Ga", 0.25, 0.0, 0.1723], ["Ga", 0.0, 0.75, 0.1723], ["Ga", 0.25, 0.5, 0.1723], ["Ga", 0.5, 0.25, 0.1723], ["Ga", 0.75, 0.0, 0.1723], ["Ga", 0.5, 0.75, 0.1723], ["Ga", 0.75, 0.5, 0.1723], ["As", 0.125, 0.125, 0.1292], ["As", 0.375, 0.375, 0.1292], ["As", 0.125, 0.625, 0.1292], ["As", 0.375, 0.875, 0.1292], ["As", 0.625, 0.125, 0.1292], ["As", 0.875, 0.375, 0.1292], ["As", 0.625, 0.625, 0.1292], ["As", 0.875, 0.875, 0.1292], ["Ga", 0.0013, 0.0036, 0.087], ["Ga", 0.2429, 0.2547, 0.0849], ["Ga", 0.0037, 0.5033, 0.0841], ["Ga", 0.2572, 0.7438, 0.0851], ["Ga", 0.5063, 0.9933, 0.0852], ["Ga", 0.7484, 0.2504, 0.086], ["Ga", 0.5029, 0.4977, 0.0848], ["Ga", 0.752, 0.7487, 0.0849], ["As", 0.1315, 0.3852, 0.0363], ["As", 0.3731, 0.1216, 0.0449], ["As", 0.1299, 0.8751, 0.0448], ["As", 0.3943, 0.621, 0.0342], ["As", 0.6264, 0.3746, 0.0403], ["As", 0.8836, 0.1366, 0.0443], ["As", 0.6297, 0.8687, 0.0368], ["As", 0.8775, 0.6261, 0.0414], ["Ga", 0.9686, 0.2925, 0.996], ["Ga", 0.2627, 0.988, 0.0022], ["Ga", 0.9942, 0.7692, 0.0007], ["Ga", 0.2977, 0.4676, 0.9907], ["Ga", 0.4865, 0.2504, 0.002], ["Ga", 0.7854, 0.9854, 0.0039], ["Ga", 0.5665, 0.6981, 0.9879], ["Ga", 0.7564, 0.4981, 0.9945], ["O", 0.2636, 0.5337, 0.9398], ["O", 0.477, 0.839, 0.6444], ["N", 0.058, 0.4604, 0.8843], ["O", 0.7909, 0.4561, 0.6922], ["Sm", 0.3011, 0.8194, 0.6765], ["O", 0.5592, 0.2814, 0.5496], ["Sm", 0.1605, 0.0048, 0.7568], ["N", 0.8634, 0.3941, 0.9652], ["O", 0.1575, 0.1597, 0.8769], ["O", 0.0723, 0.6948, 0.9585], ["Sm", 0.6477, 0.7014, 0.7794], ["Sm", 0.9934, 0.1575, 0.6855], ["N", 0.6649, 0.6792, 0.7087], ["N", 0.3944, 0.3921, 0.4619], ["Sm", 0.4621, 0.2557, 0.9074], ["Sm", 0.1351, 0.9571, 0.5932], ["Sm", 0.4529, 0.9544, 0.5946], ["O", 0.6259, 0.8926, 0.8892], ["Sm", 0.2265, 0.9647, 0.8847], ["O", 0.2747, 0.7768, 0.4814], ["O", 0.7001, 0.1191, 0.8114], ["O", 0.2898, 0.9979, 0.6337], ["Al", 0.8373, 0.3885, 0.6435], ["O", 0.8643, 0.6592, 0.8772], ["N", 0.9493, 0.6735, 0.6904], ["Sm", 0.647, 0.6164, 0.588], ["O", 0.0025, 0.9818, 0.7209], ["Sm", 0.9933, 0.1589, 0.837], ["O", 0.234, 0.9486, 0.8176], ["O", 0.5783, 0.8116, 0.5556], ["O", 0.3218, 0.3552, 0.8752], ["O", 0.5557, 0.1717, 0.9579], ["Sm", 0.7798, 0.86, 0.5551], ["O", 0.7013, 0.5382, 0.5312], ["N", 0.3381, 0.3206, 0.6275], ["O", 0.0278, 0.9384, 0.8838], ["O", 0.5404, 0.6027, 0.4673], ["Sm", 0.5209, 0.4353, 0.5126], ["O", 0.2425, 0.5188, 0.7405], ["O", 0.7679, 0.0673, 0.9557], ["N", 0.0589, 0.9703, 0.4874], ["Sm", 0.9522, 0.5655, 0.9292], ["Sm", 0.0802, 0.6306, 0.7416], ["O", 0.205, 0.7931, 0.7418], ["O", 0.3717, 0.3315, 0.9693], ["Sm", 0.5338, 0.4551, 0.8312], ["O", 0.9889, 0.0325, 0.6343], ["O", 0.0935, 0.6486, 0.4507], ["O", 0.523, 0.1014, 0.6326], ["O", 0.1457, 0.1855, 0.7912], ["Al", 0.8137, 0.6074, 0.7103], ["Sm", 0.1576, 0.3115, 0.9167], ["Sm", 0.3521, 0.5295, 0.6149], ["O", 0.8718, 0.3151, 0.82], ["O", 0.2604, 0.7529, 0.8828], ["O", 0.9653, 0.0022, 0.8011], ["N", 0.9838, 0.308, 0.6412], ["Sm", 0.7003, 0.1889, 0.5184], ["Sm", 0.5454, 0.2976, 0.6148], ["O", 0.615, 0.6207, 0.8422], ["O", 0.7804, 0.9609, 0.6863], ["O", 0.3448, 0.983, 0.7198], ["O", 0.2286, 0.1756, 0.4793], ["Sm", 0.809, 0.0066, 0.7593], ["Sm", 0.5677, 0.9911, 0.8358], ["Sm", 0.4591, 0.7467, 0.508], ["Sm", 0.9509, 0.5235, 0.8272], ["Al", 0.7258, 0.2623, 0.8331], ["O", 0.829, 0.1907, 0.7258], ["O", 0.637, 0.1274, 0.456], ["O", 0.7554, 0.7663, 0.6145], ["Al", 0.4635, 0.974, 0.754], ["O", 0.438, 0.0882, 0.7912], ["N", 0.0731, 0.6784, 0.812], ["N", 0.742, 0.2584, 0.6303], ["O", 0.4946, 0.8512, 0.7862], ["O", 0.3788, 0.63, 0.6707], ["Sm", 0.7401, 0.5838, 0.467], ["N", 0.2953, 0.9395, 0.9513], ["O", 0.556, 0.4931, 0.6285], ["O", 0.4536, 0.5831, 0.555], ["N", 0.3695, 0.3378, 0.7837], ["O", 0.8388, 0.509, 0.6063], ["N", 0.8161, 0.7596, 0.4905], ["Sm", 0.1812, 0.3326, 0.7491], ["Sm", 0.8323, 0.3724, 0.7534], ["Sm", 0.2328, 0.5513, 0.8726], ["O", 0.527, 0.2649, 0.6961], ["O", 0.9087, 0.4906, 0.4721], ["O", 0.5951, 0.0358, 0.7339], ["Sm", 0.6756, 0.1341, 0.6778], ["O", 0.4841, 0.7649, 0.944], ["Sm", 0.9465, 0.8275, 0.8349], ["O", 0.8182, 0.5755, 0.7666], ["Sm", 0.5052, 0.9698, 0.9354], ["N", 0.6846, 0.6121, 0.9602], ["O", 0.0042, 0.5941, 0.5463], ["Sm", 0.9575, 0.8658, 0.6717], ["O", 0.7567, 0.044, 0.56], ["O", 0.4613, 0.9358, 0.4762], ["O", 0.8677, 0.1652, 0.8885], ["O", 0.6883, 0.3587, 0.4767], ["O", 0.3005, 0.9288, 0.5516], ["O", 0.771, 0.8457, 0.7978], ["N", 0.8868, 0.2542, 0.5319], ["Sm", 0.5329, 0.2325, 0.7602], ["Sm", 0.0198, 0.7464, 0.5074], ["Sm", 0.6547, 0.8274, 0.6671], ["N", 0.4283, 0.0723, 0.8813], ["Sm", 0.27, 0.9759, 0.4895], ["O", 0.0448, 0.1993, 0.9565], ["Sm", 0.7475, 0.2469, 0.9304], ["O", 0.9073, 0.8936, 0.9797], ["O", 0.131, 0.8036, 0.6402], ["O", 0.3487, 0.5778, 0.8197], ["Sm", 0.8895, 0.1634, 0.5936], ["Sm", 0.3519, 0.1513, 0.6688], ["O", 0.9841, 0.8284, 0.569], ["N", 0.6289, 0.3142, 0.876], ["Sm", 0.8774, 0.4515, 0.5386], ["O", 0.019, 0.4341, 0.7636], ["Al", 0.3614, 0.4992, 0.7728], ["Sm", 0.1493, 0.3234, 0.6063], ["Sm", 0.6701, 0.7058, 0.8976], ["Sm", 0.3073, 0.1909, 0.8282], ["Sm", 0.2812, 0.7358, 0.9483], ["Sm", 0.2688, 0.7644, 0.8055], ["O", 0.0995, 0.1504, 0.5689], ["O", 0.1618, 0.5173, 0.6076], ["O", 0.6575, 0.3514, 0.7914], ["O", 0.178, 0.1832, 0.7057], ["Sm", 0.0485, 0.1636, 0.5058], ["Sm", 0.9501, 0.0387, 0.9328], ["Sm", 0.5342, 0.5395, 0.6947], ["Sm", 0.0103, 0.6377, 0.6111], ["O", 0.5085, 0.5433, 0.7621]]}, "structure_after_r2scan": {"lattice_angstrom": [[11.336, 0.0, 0.0], [0.0, 11.336, 0.0], [0.0, 0.0, 32.897]], "sites_fractional": [["Ga", 0.9898, 0.9804, 0.4314], ["Ga", 0.287, 0.2745, 0.4378], ["Ga", 0.003, 0.5067, 0.4274], ["Ga", 0.2139, 0.721, 0.4278], ["Ga", 0.5244, 0.0107, 0.4297], ["Ga", 0.6988, 0.2579, 0.4294], ["Ga", 0.4549, 0.4978, 0.4249], ["Ga", 0.7919, 0.797, 0.4293], ["As", 0.129, 0.368, 0.3913], ["As", 0.3784, 0.1261, 0.3898], ["As", 0.1206, 0.8755, 0.3854], ["As", 0.359, 0.6349, 0.3826], ["As", 0.6105, 0.3917, 0.3825], ["As", 0.87, 0.1365, 0.3946], ["As", 0.636, 0.8787, 0.3869], ["As", 0.8707, 0.6294, 0.3843], ["Ga", 0.0016, 0.2498, 0.347], ["Ga", 0.2533, 0.0047, 0.345], ["Ga", 0.9997, 0.7498, 0.3423], ["Ga", 0.2418, 0.4937, 0.3441], ["Ga", 0.4962, 0.2469, 0.3435], ["Ga", 0.7573, 0.0088, 0.3453], ["Ga", 0.5031, 0.7523, 0.3445], ["Ga", 0.7506, 0.502, 0.342], ["As", 0.125, 0.125, 0.3015], ["As", 0.375, 0.375, 0.3015], ["As", 0.125, 0.625, 0.3015], ["As", 0.375, 0.875, 0.3015], ["As", 0.625, 0.125, 0.3015], ["As", 0.875, 0.375, 0.3015], ["As", 0.625, 0.625, 0.3015], ["As", 0.875, 0.875, 0.3015], ["Ga", 0.0, 0.0, 0.2585], ["Ga", 0.25, 0.25, 0.2585], ["Ga", 0.0, 0.5, 0.2585], ["Ga", 0.25, 0.75, 0.2585], ["Ga", 0.5, 0.0, 0.2585], ["Ga", 0.75, 0.25, 0.2585], ["Ga", 0.5, 0.5, 0.2585], ["Ga", 0.75, 0.75, 0.2585], ["As", 0.125, 0.375, 0.2154], ["As", 0.375, 0.125, 0.2154], ["As", 0.125, 0.875, 0.2154], ["As", 0.375, 0.625, 0.2154], ["As", 0.625, 0.375, 0.2154], ["As", 0.875, 0.125, 0.2154], ["As", 0.625, 0.875, 0.2154], ["As", 0.875, 0.625, 0.2154], ["Ga", 0.0, 0.25, 0.1723], ["Ga", 0.25, 0.0, 0.1723], ["Ga", 0.0, 0.75, 0.1723], ["Ga", 0.25, 0.5, 0.1723], ["Ga", 0.5, 0.25, 0.1723], ["Ga", 0.75, 0.0, 0.1723], ["Ga", 0.5, 0.75, 0.1723], ["Ga", 0.75, 0.5, 0.1723], ["As", 0.125, 0.125, 0.1292], ["As", 0.375, 0.375, 0.1292], ["As", 0.125, 0.625, 0.1292], ["As", 0.375, 0.875, 0.1292], ["As", 0.625, 0.125, 0.1292], ["As", 0.875, 0.375, 0.1292], ["As", 0.625, 0.625, 0.1292], ["As", 0.875, 0.875, 0.1292], ["Ga", 0.9998, 0.0035, 0.088], ["Ga", 0.2439, 0.253, 0.0866], ["Ga", 0.0046, 0.5004, 0.086], ["Ga", 0.2581, 0.7428, 0.0856], ["Ga", 0.5053, 0.9923, 0.0866], ["Ga", 0.7487, 0.2483, 0.0873], ["Ga", 0.5024, 0.4969, 0.0866], ["Ga", 0.7521, 0.7471, 0.0861], ["As", 0.1277, 0.3786, 0.0403], ["As", 0.3708, 0.1192, 0.0482], ["As", 0.1285, 0.8757, 0.0477], ["As", 0.3889, 0.6151, 0.0371], ["As", 0.6232, 0.3702, 0.0443], ["As", 0.8757, 0.1278, 0.0455], ["As", 0.6206, 0.8597, 0.0404], ["As", 0.8769, 0.6202, 0.0448], ["Ga", 0.9692, 0.2801, 0.001], ["Ga", 0.2612, 0.9878, 0.0053], ["Ga", 0.9936, 0.7642, 0.0064], ["Ga", 0.2869, 0.461, 0.9949], ["Ga", 0.4813, 0.2505, 0.0066], ["Ga", 0.7729, 0.9726, 0.0073], ["Ga", 0.5645, 0.685, 0.9928], ["Ga", 0.7563, 0.4857, 0.001], ["O", 0.243, 0.5183, 0.9442], ["O", 0.472, 0.7994, 0.6348], ["N", 0.0452, 0.4456, 0.8901], ["O", 0.7718, 0.4461, 0.6918], ["Sm", 0.2929, 0.798, 0.6753], ["O", 0.5329, 0.2599, 0.5464], ["Sm", 0.1466, 0.9873, 0.757], ["N", 0.8644, 0.3839, 0.9726], ["O", 0.16, 0.1514, 0.8808], ["O", 0.0733, 0.698, 0.9635], ["Sm", 0.6412, 0.6837, 0.7807], ["Sm", 0.9809, 0.1392, 0.6854], ["N", 0.6591, 0.6713, 0.7076], ["N", 0.3826, 0.3897, 0.458], ["Sm", 0.4557, 0.2412, 0.911], ["Sm", 0.1356, 0.9433, 0.5889], ["Sm", 0.4607, 0.9407, 0.5902], ["O", 0.6387, 0.8798, 0.893], ["Sm", 0.235, 0.9556, 0.8889], ["O", 0.2514, 0.7735, 0.4791], ["O", 0.7006, 0.1114, 0.8123], ["O", 0.2916, 0.976, 0.6318], ["Al", 0.8282, 0.3813, 0.6437], ["O", 0.8594, 0.6465, 0.8835], ["N", 0.9446, 0.6533, 0.6883], ["Sm", 0.6333, 0.6202, 0.5898], ["O", 0.9852, 0.9525, 0.72], ["Sm", 0.9897, 0.1374, 0.8412], ["O", 0.2384, 0.9448, 0.8196], ["O", 0.577, 0.7975, 0.5516], ["O", 0.3262, 0.3542, 0.8756], ["O", 0.5555, 0.1706, 0.9649], ["Sm", 0.7768, 0.8468, 0.5521], ["O", 0.6888, 0.5376, 0.5297], ["N", 0.327, 0.3052, 0.6297], ["O", 0.0251, 0.9344, 0.8859], ["O", 0.5308, 0.5952, 0.4647], ["Sm", 0.5015, 0.4265, 0.5124], ["O", 0.235, 0.511, 0.7426], ["O", 0.7461, 0.0391, 0.9571], ["N", 0.0453, 0.973, 0.4829], ["Sm", 0.9504, 0.5576, 0.9376], ["Sm", 0.0647, 0.6182, 0.7463], ["O", 0.1953, 0.7813, 0.7439], ["O", 0.3654, 0.328, 0.9746], ["Sm", 0.5153, 0.4414, 0.837], ["O", 0.9976, 0.0218, 0.6319], ["O", 0.0931, 0.6287, 0.4466], ["O", 0.5207, 0.0815, 0.6354], ["O", 0.1368, 0.1742, 0.7927], ["Al", 0.8062, 0.5977, 0.7084], ["Sm", 0.1593, 0.3078, 0.9224], ["Sm", 0.341, 0.5232, 0.6152], ["O", 0.8666, 0.3006, 0.8248], ["O", 0.2662, 0.7457, 0.8868], ["O", 0.9675, 0.979, 0.8012], ["N", 0.9746, 0.3025, 0.6432], ["Sm", 0.6792, 0.1669, 0.5161], ["Sm", 0.5324, 0.2819, 0.613], ["O", 0.6092, 0.6061, 0.8453], ["O", 0.7825, 0.9667, 0.6804], ["O", 0.3458, 0.9603, 0.719], ["O", 0.2231, 0.1781, 0.4763], ["Sm", 0.8071, 0.9864, 0.7584], ["Sm", 0.579, 0.9685, 0.8363], ["Sm", 0.4424, 0.7372, 0.506], ["Sm", 0.9356, 0.5036, 0.8349], ["Al", 0.7204, 0.252, 0.8363], ["O", 0.82, 0.179, 0.7289], ["O", 0.6314, 0.1199, 0.4501], ["O", 0.7543, 0.7725, 0.6171], ["Al", 0.4602, 0.9532, 0.7542], ["O", 0.4426, 0.0699, 0.7899], ["N", 0.0718, 0.6569, 0.8204], ["N", 0.7352, 0.2526, 0.6286], ["O", 0.4789, 0.8288, 0.787], ["O", 0.3723, 0.6099, 0.6744], ["Sm", 0.7307, 0.554, 0.4623], ["N", 0.3032, 0.9321, 0.9568], ["O", 0.5434, 0.4791, 0.6253], ["O", 0.4352, 0.5798, 0.5534], ["N", 0.3628, 0.3242, 0.7835], ["O", 0.825, 0.5014, 0.6069], ["N", 0.8186, 0.7552, 0.4814], ["Sm", 0.1731, 0.3186, 0.7475], ["Sm", 0.8264, 0.3636, 0.7558], ["Sm", 0.2159, 0.5518, 0.8718], ["O", 0.5211, 0.2631, 0.6971], ["O", 0.9069, 0.4586, 0.4688], ["O", 0.5958, 0.9873, 0.7308], ["Sm", 0.6725, 0.1333, 0.6791], ["O", 0.4914, 0.7525, 0.9478], ["Sm", 0.9408, 0.8104, 0.8407], ["O", 0.8192, 0.5732, 0.7648], ["Sm", 0.5265, 0.9621, 0.941], ["N", 0.6816, 0.5955, 0.967], ["O", 0.9861, 0.5871, 0.5426], ["Sm", 0.9385, 0.846, 0.6645], ["O", 0.7265, 0.0275, 0.5626], ["O", 0.4582, 0.9282, 0.4714], ["O", 0.8655, 0.1503, 0.8954], ["O", 0.6776, 0.3504, 0.4765], ["O", 0.3064, 0.9168, 0.5463], ["O", 0.7516, 0.8398, 0.8046], ["N", 0.8643, 0.235, 0.5313], ["Sm", 0.5309, 0.2268, 0.7624], ["Sm", 0.024, 0.7375, 0.5027], ["Sm", 0.6336, 0.8345, 0.6715], ["N", 0.4353, 0.0552, 0.8843], ["Sm", 0.2675, 0.9796, 0.4846], ["O", 0.0482, 0.186, 0.9632], ["Sm", 0.743, 0.238, 0.9366], ["O", 0.8944, 0.8783, 0.9861], ["O", 0.1281, 0.7806, 0.6359], ["O", 0.345, 0.564, 0.8201], ["Sm", 0.8741, 0.1437, 0.5925], ["Sm", 0.3444, 0.1295, 0.6705], ["O", 0.9795, 0.8236, 0.5654], ["N", 0.6266, 0.2988, 0.8803], ["Sm", 0.8597, 0.4375, 0.5396], ["O", 0.013, 0.4188, 0.7674], ["Al", 0.3559, 0.4863, 0.7731], ["Sm", 0.1404, 0.3037, 0.6043], ["Sm", 0.6645, 0.6895, 0.9025], ["Sm", 0.3039, 0.1726, 0.8286], ["Sm", 0.2832, 0.7256, 0.9539], ["Sm", 0.2825, 0.7579, 0.8049], ["O", 0.0935, 0.1384, 0.5632], ["O", 0.1509, 0.498, 0.6013], ["O", 0.6539, 0.3459, 0.7966], ["O", 0.1676, 0.1511, 0.7079], ["Sm", 0.0345, 0.1706, 0.5011], ["Sm", 0.9486, 0.0234, 0.939], ["Sm", 0.537, 0.5123, 0.6947], ["Sm", 0.0041, 0.6212, 0.6105], ["O", 0.504, 0.5244, 0.7632]]}, "definitions": "The barrier for holes is the channel's valence edge less the insulator's, and that for electrons is the insulator's conduction edge less the channel's. By our own rule, the glass's valence edge passes over one filled level for every 20 anions, which in oxides usually puts it 0.2 to 0.7 eV under the highest, and with nitrogen can put it further. Its conduction edge passes over up to as many empty levels that are spread over fewer than ten atoms.", "run_times": ["r²SCAN and HSE06 on the channel's crystal in our DFT code (8 atoms): 46 s on 16 vCPUs (Intel Xeon).", "melt, quench and vibrations of the glass with PET-MAD, 6 runs (97 atoms): 1,919 to 2,380 s each on 4 vCPUs (AMD EPYC).", "r²SCAN relaxation of the glass in our DFT code, 6 runs (97 atoms): 232 to 1,202 s each on 16 vCPUs (AMD EPYC, Intel Xeon).", "levels of the glass in our DFT code, once with HSE06 and twice with dielectric-dependent PBE0, 6 runs (97 atoms): 254 to 548 s each on 16 vCPUs (AMD EPYC, Intel Xeon).", "melt and quench of the insulator on the channel with PET-MAD, 10 runs (224 atoms): 637 to 1,278 s each on 16 vCPUs (AMD EPYC, Intel Xeon).", "r²SCAN relaxation of the stack in our DFT code, 10 runs (224 atoms): 346 to 1,030 s each on 16 vCPUs (AMD EPYC, Intel Xeon)."]}